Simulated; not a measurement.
{"formula": "SrAs2O6", "space_group": "P-31m", "property": "point defect", "of": {"defect": "F on O's site"}, "method": {"name": "r²SCAN supercell at one k-point, searched from several starting structures in PBEsol, corrected for its size, and set against HSE06's band edges", "program": "VASP 6.6.1, with our DFT code for the band edges and the permittivity, and pydefect 0.10.1 for the correction"}, "notes": ["Charges from +1 to −1 were calculated, in a supercell of 72 atoms whose images lie 9.7 Å apart. There, at one mean-value k-point, away from Γ, VASP relaxed ten defect structures with PBEsol, and then, with r²SCAN, the best at each charge that the defect held. A relaxation stops, often at its first step in the second functional, once it is predicted to gain under 4 meV more in the first or 8 meV in the second, and that gain is counted. One that runs out of steps may have up to 50 meV left. The size correction (after Kumagai and Oba) uses a static permittivity of 6.9 to 11.0 by axis.", "The remaining notes are on the crystal's structure and ground state.", "The gap in r²SCAN is typically 20 to 30% too narrow, by our tests."], "caution": "Some of these results are doubtful; see the notes after them.", "structure": {"cell": {"a": 4.871, "c": 5.461}, "sites": [["Sr", "1a", 0, 0, 0], ["As", "2d", "1/3", "2/3", 0.5], ["O", "6k", 0.3829, 0, 0.31]], "relaxed_in": "r²SCAN", "starting_structure": "a calculated one from the Materials Project"}, "values": {"host_band_gap_eV": 5.59, "stable_charges": [1, -1], "further_charges_may_be_stable": true, "transition_levels": [{"charges": "+1/-1", "above_valence_band_eV": 4.42, "below_conduction_band_eV": 1.18}], "formation_energy_with_fermi_level_at_valence_band_top_eV": {"+1": -2.34, "0": 2.11, "-1": 6.49}, "formation_energy_with_fermi_level_in_mid_gap_eV": 0.45, "growth_for_these_energies": {"favours_the_defect": "most", "chemical_potentials_from_elements_at_0_K_eV": {"F": -2.52, "O": -1.11}, "in_equilibrium_with": ["solid SrF₂ from the Materials Project", "solid AsOF from Alexandria"]}, "capture_of_a_carrier": {"charge_before": -1, "captures": "hole", "zero_phonon_line_eV": 4.39, "relaxation_energy_eV": 1.52, "mean_phonon_energy_meV": 58, "huang_rhys_factor": 26.2, "classical_barrier_to_nonradiative_capture_eV": 1.36, "emission_peak_if_radiative_eV": 2.87, "emission_width_at_300_K_eV": 0.78}}, "ground_state": {"method": "r²SCAN", "program": "our DFT code", "energy_above_hull_meV_per_atom": 0, "magnetic_order": "none"}, "notes_on_the_results": {"notes": ["Aligned by the mean electrostatic potential, HSE06's valence-band top lies 0.84 eV below r²SCAN's, and its conduction-band bottom 0.38 eV above r²SCAN's, whose gap is 4.37 eV with the supercell's settings. Unless it is said below, a deep level stays put while those edges move, so its depth changes by that edge's shift.", "The level (+1/−1) takes more than one electron at once, but there the charge 0 lies 0.03 eV higher, so near that a negative U isn't shown.", "At a charge of +1, it has 2 As at 2.05 Å, 1 O at 2.38 Å and 1 Sr at 2.52 Å, where O had 2 As at 1.84 Å, 1 O at 2.37 Å and 1 Sr at 2.52 Å. At a charge of −1, it has 1 As at 1.93 Å, 1 O at 2.35 Å and 1 Sr at 2.38 Å, where O had 2 As at 1.84 Å and 1 Sr at 2.52 Å (of which 1 As is now 2.47 Å away), and lies 0.6 Å off the site.", "At a charge of −1 the defect can capture a hole from the valence-band top, which frees 4.39 eV. The atoms then move, by 4.6 amu^½ Å in mass-weighted distance, and give 1.52 eV to phonons, so the emission peaks at 2.87 eV. Of that relaxation, 0.42 eV is the correction for the cell's size, mostly for the ions' polarisation beyond it. The motion and its forces are only those within the cell. By the forces that set off that motion, the phonons' mean energy is 58 meV, and so the Huang–Rhys factor is 26. That makes the band 0.70 eV wide at half its height in the cold, and 0.78 eV at 300 K. The two states' parabolas cross 1.4 eV up, which is the classical barrier to capture without light. Any error in HSE06's gap passes into these energies. This capture is at the level (0/−1), 4.39 eV above the valence-band top and 1.21 eV below the conduction-band bottom. That isn't among the levels above, since the state at a charge of 0 misses being stable by 0.03 eV where it comes nearest. In that state, with one unpaired electron and 65% of the atoms' spin on one As and two O, it has 2 As at 1.94 to 2.38 Å and 1 Sr at 2.43 Å, where O had 2 As at 1.84 Å and 1 Sr at 2.52 Å, and lies 0.4 Å off the site. Stiff modes rule the phonons' mean energy, so the Huang–Rhys factor is a lower bound. The hole is taken from its band's edge, though by this method it first traps itself in this crystal, by 0.89 eV, which would lower the zero-phonon line by as much. In our tests in GaN, this method's emission peaks were 0.15 to 0.9 eV too low.", "F₂ and O₂ are taken as no richer than at 1000 K and 1 bar, and all else is at 0 K. With the Fermi level less than 2.34 eV above the valence-band top its energy is below zero, so it would form until it had pushed the Fermi level back.", "Only the nearest neighbours are listed, so longer bonds may be left out. HSE06 often makes so wide a gap too narrow, by a few tenths of an eV or, in the widest, by over 2 eV, so levels may lie further from one edge or both than is given, and one just inside the true gap may be missed. The edges' error also passes into the formation energies of charged states, and of those with a shallow or localised carrier.", "Another form of this crystal is 1 meV per atom lower, so this one may be unstable to a distortion that this supercell can't hold."], "on_the_method": {"known_error": "Twenty donors' levels were 0.15 eV from measured ones on average, but the seven deeper than 0.1 eV were 0.4 off and the worst 1.4; formation energies were 0.5 eV off for Schottky and Frenkel pairs, nearly all in halides, and a like calculation of neutral oxygen vacancies was 0.8 eV off."}}, "run_times": {"this_property": ["Our DFT code, r²SCAN single point (9 atoms, 96 k-points): 3 s on 4 vCPUs (AMD EPYC 9R45).", "Our DFT code, HSE06 single point with band energies (9 atoms, 4×4×4 k-mesh, bands at 5 k-points): 32 s on 16 vCPUs (Intel Xeon).", "Our DFT code, r²SCAN single point with band energies (9 atoms, 6×6×6 k-mesh, bands at 4 k-points): 6 s on 4 vCPUs (Intel Xeon).", "Our DFT code, r²SCAN DFPT Γ-point phonons, permittivity and Born charges with their ground state (9 atoms, 96 k-points, further k-points of its own for the field's response): 12 s on 16 vCPUs (AMD EPYC).", "pydefect, finite-size charge corrections, 10 runs: 2 s each on 4 vCPUs (Intel Xeon), summing to 20 s.", "Its runs, timed or not, include those on the perfect crystal, and any on an element, but not those behind its hull of competing phases."]}}